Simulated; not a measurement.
{"material": "amorphous Si₆₈Ca₃₂ oxynitride with 58% N", "nominal_atomic_percent": {"Ca": 13.9, "N": 32.81, "O": 23.76, "Si": 29.54}, "how_its_cells_were_made": "The learned potential PET-MAD-S 1.6 cooled 6 melts of about 99 atoms (starting temperature 3900 to 4400 K) at 85 to 96 K/ps, with its pressure corrected to DFT's, to 45% of their starting temperature, and then to 300 K in a few ps. VASP, in r²SCAN+rVV10 without spin, then relaxed each glass's atoms and volume at 0 K. Springs kept the hot anions from pairing. So fast a quench leaves more disorder than a real glass has, and the composition may really crystallise or unmix.", "cell": "Number 4 of 6. One cell's values scatter about the glass's.", "atoms_in_the_cell": {"Ca": 13, "N": 32, "O": 23, "Si": 29}, "structure": {"method": "A learned potential's quench, last relaxed in r²SCAN+rVV10 by our DFT code.", "cubic_cell_side_angstrom": 10.735, "positions_angstrom": {"Ca": [[3.41, 4.9, 10.6], [7.37, 2.56, 7.22], [0.73, 8.85, 8.39], [6.65, 9.92, 5.16], [8.0, 7.01, 6.47], [0.83, 1.89, 9.59], [4.73, 9.25, 8.86], [3.49, 0.75, 4.04], [6.16, 10.09, 1.64], [8.48, 6.46, 0.04], [6.0, 5.69, 8.81], [4.25, 4.26, 6.4], [0.42, 3.3, 2.24]], "N": [[0.06, 9.88, 3.88], [7.02, 7.64, 4.37], [9.32, 9.83, 9.66], [5.37, 5.33, 4.37], [8.64, 1.94, 9.04], [10.67, 5.52, 1.2], [2.66, 6.63, 4.94], [1.32, 9.95, 10.37], [1.5, 6.32, 9.64], [8.53, 0.99, 5.77], [8.44, 9.25, 7.02], [10.04, 4.52, 9.31], [4.18, 10.59, 0.13], [0.26, 10.4, 6.78], [4.8, 8.12, 5.65], [8.11, 9.53, 2.92], [2.65, 7.92, 7.5], [7.05, 2.94, 4.66], [9.51, 2.79, 0.72], [8.94, 1.32, 3.05], [5.67, 0.58, 3.57], [7.32, 4.27, 10.31], [4.76, 2.93, 0.09], [0.72, 2.93, 7.38], [4.45, 7.3, 2.83], [6.89, 2.76, 1.97], [2.28, 9.38, 4.92], [7.48, 7.44, 8.84], [9.93, 3.29, 4.45], [6.96, 7.44, 1.55], [1.45, 7.55, 2.65], [1.36, 1.41, 4.81]], "O": [[3.21, 1.65, 9.02], [5.4, 5.0, 1.62], [0.08, 5.82, 4.75], [2.41, 10.05, 2.29], [10.28, 8.06, 0.67], [4.61, 0.08, 7.31], [1.51, 3.8, 10.72], [3.7, 5.44, 8.24], [2.06, 4.04, 5.26], [3.01, 5.11, 2.7], [8.19, 5.39, 4.64], [3.19, 2.19, 6.44], [6.61, 4.89, 6.63], [9.47, 4.85, 6.72], [1.17, 5.63, 7.13], [7.74, 0.7, 0.6], [10.24, 10.6, 1.44], [9.38, 7.13, 2.87], [4.58, 3.02, 3.35], [6.99, 10.28, 9.11], [4.76, 6.83, 10.68], [5.27, 2.7, 7.71], [2.41, 1.45, 0.75]], "Si": [[3.87, 1.55, 10.58], [9.62, 4.75, 5.04], [10.49, 9.62, 0.2], [8.73, 2.13, 4.53], [8.81, 3.37, 10.03], [2.38, 6.41, 8.24], [5.42, 7.2, 4.39], [6.18, 3.58, 0.66], [4.57, 4.61, 3.05], [10.68, 4.34, 7.73], [3.13, 8.12, 5.87], [6.08, 2.15, 3.39], [8.21, 0.49, 9.78], [7.89, 7.89, 2.94], [8.04, 8.99, 8.66], [5.43, 6.85, 1.41], [1.5, 9.14, 3.35], [9.37, 10.55, 6.56], [2.54, 10.49, 0.69], [0.94, 10.58, 5.25], [8.36, 1.95, 1.58], [4.14, 1.56, 7.65], [1.5, 5.56, 5.47], [0.58, 5.12, 10.43], [6.81, 4.61, 5.02], [1.6, 2.55, 5.99], [10.69, 7.01, 1.91], [9.47, 10.43, 2.9], [2.84, 6.71, 3.2]]}}, "density": {"method": "The volume that VASP's r²SCAN+rVV10 gave after the learned potential's quench.", "known_error": "It was 4% from the measured density (root mean square) in 45 oxide glasses and dense films.", "g_per_cm3": 2.89}, "thermal_conductivity": {"method": "Calculated by the harmonic theory of Allen and Feldman, in r²SCAN+rVV10 without spin, by our plane-wave PAW DFT code. That relaxed the cell's atoms again at its volume, to 0.003 eV/Å, and found its force constants by perturbation theory, at 500 eV and Γ. They were interpolated to 4×4×4 wavevectors, with the long-ranged forces of the Born charges. A mode's diffusivity sums its couplings to the others by the heat flux, and we gave that sum's delta function a Gaussian's standard deviation of 1.5 meV, which is four spacings of the lower half of the modes. The modes have Bose–Einstein statistics, and the structure is frozen at every temperature. Anharmonicity, the long free paths of sound waves, any electrons' heat and a film's interfaces are left out.", "known_error": "It usually reads low, and it failed its check on films. For about 55 bulk oxide glasses at room temperature, it gave a median 0.8 of the measured value, and 0.65 to 1.1 for eight in ten. About a quarter of those were measured as diffusivities, which we multiplied by our own heat capacities. For 19 oxide and nitride films the median was 0.8 too, but that range was 0.5 to 1.6, and it predicted the changes between one laboratory's films no better than assuming none. In–Zn and In–Ga–Zn oxides read 0.45 to 0.75, and no oxide of Hf or Zr could be checked. Other temperatures are nearly unchecked, and the cold values can be much lower still, as Si₃N₄'s was at 100 K.", "at_300_k_w_per_m_k": 0.948, "along_x_y_and_z_at_300_k_w_per_m_k": [0.996, 0.961, 0.889], "by_temperature_w_per_m_k": {"100 K": 0.431, "150 K": 0.632, "200 K": 0.773, "250 K": 0.874, "300 K": 0.948, "400 K": 1.05, "500 K": 1.11, "600 K": 1.14}}, "dielectric_response": {"method": "Perturbation theory in r²SCAN+rVV10 by our DFT code, on a shifted 2×2×2 mesh, with the ions' part from the harmonic modes at Γ. One soft mode can dominate that part in a cell.", "known_error": "These weren't themselves checked against measurements. In 356 oxide cells both constants were a median 2% above those of a method in VASP, whose static constant erred by about 25% against measured oxides. That one was 1.6 to 1.8 times too high for five of nine films with much La or Zr, and only 0.4 to 0.6 of the four highest measured constants, those of Nb₂O₅, SrTa₂O₆, LaLuO₃ and a bismuth borate.", "electronic_dielectric_constant": 3.48, "static_dielectric_constant": 10.7, "mean_born_charges_e": {"Ca": 2.39, "N": -2.35, "O": -1.98, "Si": 3.08}}, "run_times": ["r²SCAN+rVV10 relaxation, perturbation theory with a field and Allen–Feldman sums in our DFT code (97 atoms): 444 s on 16 vCPUs (AMD EPYC)."]}